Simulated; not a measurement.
{"title": "A matched pair for the selective deposition of Ru: Ru(EtCp)(dmpd), with BuPO₃H₂ as the inhibitor, on Ru(0001) and on SiO₂", "precursor": "Ru(EtCp)(dmpd) [(2,4-dimethylpentadienyl)(ethylcyclopentadienyl)ruthenium]", "inhibitor": "BuPO₃H₂ [butylphosphonic acid]", "co-reactant": "H₂ [hydrogen]", "series": ["Selective deposition: each precursor, after BuPO₃H₂ [butylphosphonic acid], on two surfaces. The first is bare Ru(0001), and the second is amorphous SiO₂ with 4.1 OH per nm²", "Selective deposition: Ru(EtCp)(dmpd) [(2,4-dimethylpentadienyl)(ethylcyclopentadienyl)ruthenium], after each inhibitor, on two surfaces. The first is bare Ru(0001), and the second is amorphous SiO₂ with 4.1 OH per nm²"], "method": "Plane-wave PAW DFT, on periodic slabs. Learned potentials quenched any glass and proposed the poses and paths, and r²SCAN+rVV10 refined the lowest, so it gives the structures, bond lengths and charges. The other functionals' energies are single points on those structures, with hybrids only where the slab has a gap. A lower pose or path may exist, and only a few sorts of first reaction were searched. On a layer those were up to three sorts at what is left of the surface, and one attack on the inhibitor.", "known_errors": "Such calculations failed our test of whether they predict a measured selectivity. A kinetic rule, which we fixed beforehand, turned their energies into a call of growth on one surface, on the other, or with no selectivity. It was right for 22 of 50 published cases (44%), where always saying “no selectivity” is right for 25. Of the 25 selective cases it got 6 and had 3 backwards, and it called 9 of the other 25 selective. Where all the functionals agreed it was right for 19 of 38. On 24 further cases it got 11, as does that same guess. This tests the slabs, the energies and that rule together, and says nothing of any one energy's accuracy. The simpler comparisons of rates that are given here weren't tested themselves, and neither they nor the methods' agreement should be read as a forecast of whether or where a film grows. Each surface is one small, ideal patch, which is taken to stay as it is. A rate is that of the most reactive site that was found, however scarce, so a face with few such sites can seem as reactive as one with many. Steps, grain boundaries, dirt, later reactions, the precursor's decomposition in the gas and the growth of nuclei are left out, so a ratio of first steps' rates isn't a film's selectivity. This method's transition states missed our check against measurements: r²SCAN+rVV10 put 18 of 19, mostly of small molecules on silicon and metals, lower against the gas than experiments do, and was off by 0.38 eV on average (76% of their mean size, or 3.7 decades in a rate at 250 °C), and rev-vdW-DF2 by 0.30 eV (59%). A second check judged r²SCAN+rVV10's mean errors by pass marks that we fixed beforehand. Its measurements are mostly of small molecules, and its desorptions mostly of weakly bound ones, near 200 K. The 55 free-energy barriers to desorption from metals were 22% off, mostly too high, which passes, but is no better than guessing one value for all (rev-vdW-DF2 was 30% off, mostly too low, and misses). Without Au and Ag r²SCAN+rVV10's error is 32%, which would miss. The 31 on bare oxides and graphite were 18% off, which passes (rev-vdW-DF2 was 29% off, and misses). The 20 prefactors of desorption were 1.5 decades off, mostly too high, which only just passes, but is no better than guessing one value for all. The 16 free-energy barriers to a first reaction on metals were 26% off, mostly too low, which misses (rev-vdW-DF2 was 26% off, mostly too low, and misses). The 14 free-energy barriers to a layer's decomposition on metals were 51% off, mostly too high, which misses, and is no better than guessing one value for all (rev-vdW-DF2 was 50% off, and misses). The worst was four times too high, in a perfect layer that left its fragments no free site, and 3 more layers gave no value. The 10 chances that a precursor reacts at a collision were 4.2 decades off, too high in 8, which misses, and is no better than guessing one value for all (rev-vdW-DF2 was 4.0 decades off, too high in 8, and misses). About half of those references are our estimates from the dose that saturates a face, whereas the calculation is for its best site. The 12 chances that H₂ or CH₄ reacts at a collision with a metal were 1.6 decades off, too high in 12, which passes (rev-vdW-DF2 was 1.0 decades off, too high in 10, and passes). The 43 full layers' densities were 27% off, which misses. On metals the outcome was right for 42 of 43 molecules that react on heating, and 18 of 27 that leave whole, which misses. Another 5 of its slowest cases hadn't ended. No rate was checked for a precursor of Mo, Ru or Hf, on a native oxide, or for any precursor on a layer. The SiO₂ slab isn't in its lowest form. The values here count from the slab as it was prepared, unless they say otherwise.", "definitions": "Energies are electronic ones, in eV, with no zero-point term. A binding energy, a top and a reaction energy count from the surface and the molecule apart, and are negative where they lie lower. A reaction's top is its highest saddle, or what stands in for one, and its products may lie higher still. Its barrier is that top above the whole molecule's bound state, as it's given. No barrier was searched between that state and the gas or a path's start, so the desorption barrier is taken as the binding's size. A reaction's values are those of the site where its path was followed, and its product may lie lower at another. A table of the fastest reaction's rates takes each method's own fastest at each temperature. But on a layer each reaction's way in from the gas was followed too, and gives the top where it's the harder step. A layer's loss counts from the intact layer, with any co-reactant apart. It's that of one of the better-held molecules, so a weaker one may go sooner, and the last ones later. A method that has no value for it is given r²SCAN+rVV10's in the fates. Those and the uptakes are a freshly dosed layer's, before any co-reactant. A star marks what is bound to the surface, and ·H a molecule or ligand that has taken up a hydrogen.", "rates": {"about": "Rates are by transition-state theory, from each named method's energies on r²SCAN+rVV10's structures, with a value for each temperature. The spread is the range of the methods' logarithms. rev-vdW-DF2 and optB88-vdW are close kin, so their agreement shows little. Gases are ideal, with their translation, rigid rotation, symmetry number and spin. Calculated vibrations are r²SCAN+rVV10's harmonic ones, of the whole molecule and of the surface's light atoms that it engages. A small imaginary one counts as real, and any under 50 cm⁻¹ is raised to that. Estimated vibrations come from a rule of ours, which turns a gas's rigid motions into soft vibrations and is fitted to calculated ones, so their prefactors are only typical ones. On 919 calculated states, most of them outside that fit, it misses the free energy's thermal part by 12% on average (about 13-fold in a rate at 280 °C), and by far more with bulky ligands, so it's shifted to match a like calculated state where there is one. For a bulky precursor that is bonded or reacting on an insulator's layer, that shift instead comes from fits of ours to how tightly its structure is held, made on about 4,000 calculated states. With each face left out in turn, they miss those states' thermal part by 5% on average (about threefold in a rate at 250 °C). They're less sure in the most crowded states, and at a top that is no saddle. On a conductor's layer the same fits are used, and are less sure, since they were made on insulators. They're corrected there by half of their mean miss on the clean face, for that precursor or else for others. Every site is taken to cover 0.2 nm², to match the calculated one, to ignore its neighbours and to trap each molecule that strikes it while it's empty. Desorption follows from that by detailed balance. “At once” marks a constant over kT/h, about 10¹³ s⁻¹, where this theory fails and no spread is given. A reaction's rate is how fast an unreacted site is converted for good, if that were its only reaction. A product can fall back until its by-product leaves, or until a further step uses it up, which is assumed to take a second. Only the time that a site spends unreacted is counted, so a rate can exceed that step's. A layer's group that leaves as a molecule counts as lost only once it's in the gas. An H atom that splits off an arriving molecule on a metal is assumed not to return. The rate includes the wait for a molecule, so it can't exceed the collisions, and methods that all reach that limit may still differ on the barrier. Tunnelling, other conformers and a weakly bound molecule's free gliding are left out, so the spread isn't the whole error. These are single steps on an ideal face, and not rates of growth.", "celsius": [150, 250, 350], "pressures_Pa": {"precursor": 10, "inhibitor": 100, "co-reactant": 100}}, "surfaces": {"Ru(0001)": {"is": "bare Ru(0001)", "work_function_eV": {"r²SCAN+rVV10": 5.15}}, "SiO₂": {"is": "amorphous SiO₂ with 4.1 OH per nm²", "note": "This is one patch of 1.5 nm² of one glass, whose sites differ from each other and from other patches'. It has strained small rings, and hollows about 5 Å deep.", "slab's_band_edges_from_the_vacuum_eV": {"r²SCAN+rVV10": {"highest_filled": -8.15, "lowest_empty": -1.93}, "HSE06-D3(BJ)": {"highest_filled": -9.09, "lowest_empty": -1.75}}}}, "precursor_on_the_clean_surfaces": {"Ru(0001)": {"cell": "1.01 nm², 64 atoms before the gas, 3×3 k-points and 510 eV", "doubts": ["Some of these results are doubtful; see the notes after them."], "whole_molecule": {"shortest_distances_Å": {"its Ru to the face's Ru": 2.6, "its C to the face's Ru": 2.1}, "its_most_stretched_bond": "Ru–C, by 100%", "bader_charge_of_the_bound_molecule_e": -0.73, "binding_energy_eV": {"r²SCAN+rVV10": -3.23, "rev-vdW-DF2": -2.71, "optB88-vdW": -2.52, "spread": "0.71 eV (22%)"}, "vibrations": "calculated", "desorption": {"log10_prefactor_per_second_at_250_C": 19.5, "log10_rate_constant_per_second": {"r²SCAN+rVV10": [-21.1, -13.4, -8.1], "rev-vdW-DF2": [-14.9, -8.3, -3.9], "optB88-vdW": [-12.7, -6.5, -2.3], "spread": [8.4, 6.9, 5.8]}}}, "fastest_reaction_by_r²SCAN+rVV10_at_250_C": {"equation": "Ru(EtCp)(dmpd) → C₁₄H₁₉Ru* + H*, by C–H scission", "doubts": ["Its top is the highest structure on the lowest way through all that DFT's search calculated, and may be no true saddle.", "Some of these results are doubtful; see the notes after them."], "sort": "scission of one of its C–H bonds", "lengths_at_its_top_Å": {"C–H, parting": 1.54}, "bader_charge_of_the_gas's_atoms_at_its_end_e": -1.09, "reaction_energy_eV": {"r²SCAN+rVV10": -3.53, "rev-vdW-DF2": -2.98, "optB88-vdW": -2.74, "spread": "0.79 eV (22%)"}, "vibrations": "calculated", "log10_prefactor_per_second_at_250_C": 13.0, "notes_on_the_results": {"doubts": ["An approximate top stands in for its transition state, so its rate is rough."]}}, "notes_on_the_results": {"doubts": ["The bound molecule comes within 2.5 Å of its periodic image, so its energy includes that contact.", "The bound molecule has a bond far longer than in the gas (Ru–C, by 100%), so it's only loosely called whole. Its binding, and the barriers that count from it, are those of a molecule that has already opened or partly come apart."]}}}, "inhibitor_on_the_clean_surfaces": {"Ru(0001)": {"cell": "1.01 nm², 64 atoms before the gas, 3×3 k-points and 540 eV", "whole_molecule": {"shortest_distances_Å": {"its O to the face's Ru": 2.14}, "bader_charge_of_the_bound_molecule_e": -0.06, "binding_energy_eV": {"r²SCAN+rVV10": -1.78, "rev-vdW-DF2": -1.46, "optB88-vdW": -1.57, "spread": "0.32 eV (18%)"}, "vibrations": "calculated", "desorption": {"log10_prefactor_per_second_at_250_C": 18.9, "log10_rate_constant_per_second": {"r²SCAN+rVV10": [-2.1, 2.0, 4.7], "rev-vdW-DF2": [1.8, 5.1, 7.3], "optB88-vdW": [0.4, 4.0, 6.4], "spread": [3.9, 3.1, 2.6]}}}, "fastest_reaction_by_r²SCAN+rVV10_at_250_C": {"equation": "BuPO₃H₂ → O₂P(OH)Bu* + H*, by O–H scission", "sort": "scission of its O–H bond", "lengths_at_its_top_Å": {"O–H, parting": 1.25}, "bader_charge_of_the_gas's_atoms_at_its_end_e": -0.94, "reaction_energy_eV": {"r²SCAN+rVV10": -2.9, "rev-vdW-DF2": -2.42, "optB88-vdW": -2.52, "spread": "0.48 eV (17%)"}, "vibrations": "calculated", "log10_prefactor_per_second_at_250_C": 12.6}, "other_reactions": [{"equation": "BuPO₃H₂ → C₄H₁₀O₃P* + H*, by C–H scission", "doubts": ["Some of these results are doubtful; see the notes after them."], "r²SCAN+rVV10": {"reaction_energy_eV": -2.25}, "notes_on_the_results": {"doubts": ["On its path the molecule comes near its periodic image, so the values include that contact.", "Its reaction energy is that of a lower form of the product, to which no way was calculated."]}}]}, "SiO₂": {"whole_molecule": {"shortest_distances_Å": {"its O to the face's H": 1.61, "its H to the face's O": 1.77}, "bader_charge_of_the_bound_molecule_e": 0.02, "binding_energy_eV": {"r²SCAN+rVV10": -1.62, "rev-vdW-DF2": -1.52, "optB88-vdW": -1.73, "HSE06-D3(BJ)": -1.7, "ωB97M-V": -1.57, "spread": "0.21 eV (13%)"}, "vibrations": "calculated", "desorption": {"log10_prefactor_per_second_at_250_C": 20.7, "log10_rate_constant_per_second": {"r²SCAN+rVV10": [2.3, 5.8, 8.2], "rev-vdW-DF2": [3.5, 6.8, 9.0], "optB88-vdW": [1.0, 4.8, 7.3], "HSE06-D3(BJ)": [1.3, 5.0, 7.5], "ωB97M-V": [2.9, 6.3, 8.6], "spread": [2.5, 2.0, 1.7]}}}, "fastest_reaction_by_r²SCAN+rVV10_at_250_C": {"equation": "OH* + BuPO₃H₂ → O₂P(OH)Bu* + H₂O", "sort": "condensation of its O–H with the face's O–H group", "lengths_at_its_top_Å": {"O–H, parting": 1.57, "Si–O, parting": 2.0, "H–O, forming": 1.0, "Si–O, forming": 1.71}, "reaction_energy_with_the_by_product_in_the_gas_eV": {"r²SCAN+rVV10": -0.85, "rev-vdW-DF2": -0.8, "optB88-vdW": -0.96, "HSE06-D3(BJ)": -0.97, "ωB97M-V": -0.88, "spread": "0.17 eV (20%)"}, "the_same_with_the_product_settled_to_a_lower_form_which_the_rates_do_not_use_eV": {"r²SCAN+rVV10": -1.06, "rev-vdW-DF2": -1.01, "optB88-vdW": -1.19, "HSE06-D3(BJ)": -1.18, "ωB97M-V": -1.04, "spread": "0.18 eV (17%)"}, "desorption_barrier_of_the_by_product_eV": {"r²SCAN+rVV10": 0.46, "rev-vdW-DF2": 0.36, "optB88-vdW": 0.41, "HSE06-D3(BJ)": 0.38, "ωB97M-V": 0.41, "spread": "0.10 eV (22%)"}, "vibrations": "calculated", "log10_prefactor_per_second_at_250_C": 12.1}, "other_reactions": [{"equation": "BuPO₃H₂ → O₂P(OH)Bu* + H*, by O–H scission, opening one of the face's Si–O bonds", "doubts": ["Some of these results are doubtful; see the notes after them."], "r²SCAN+rVV10": {"reaction_energy_eV": -1.45}, "notes_on_the_results": {"doubts": ["At 250 °C its product mostly falls back.", "Its top has no imaginary vibration among the atoms that were moved, so it's very flat, or needs more of the face to move.", "Its reaction energy is that of a lower form of the product, to which no way was calculated."]}}]}}, "inhibitor_layers": {"Ru(0001)": {"form": "a layer of PC₄H₁₀O₃ from BuPO₃H₂, held by O–Ru bonds (BuPO₃H₂ → PC₄H₁₀O₃* + ½ H₂)", "molecules_in_the_cell": 9, "molecules_per_nm2": 5.7, "height_Å": 8.9, "bonds_to_the_face": {"O–Ru": {"for_each_molecule": 2.3, "mean_Å": 2.16}}, "share_of_the_face_hidden_from_above": 1.0, "widest_opening_from_above_Å": 0.0, "widest_opening_with_one_missing_Å": 2.2, "energy_of_adding_the_first_eV": {"r²SCAN+rVV10": -2.27, "rev-vdW-DF2": -1.89, "optB88-vdW": -2.03, "spread": "0.38 eV (17%)"}, "loss_by_heat": {"equation": "2 PC₄H₁₀O₃* → P₂C₈H₁₈O₅* + H₂O*", "doubts": ["An acid's layer on a metal may also decompose by C–H scission, which wasn't searched, and so may go far sooner than this.", "Some of these results are doubtful; see the notes after them."], "vibrations": "calculated and estimated", "notes_on_the_results": {"doubts": ["By r²SCAN+rVV10 at 250 °C its product mostly falls back, so its rate of crossing is an upper limit on its decomposing by this path.", "Bonds other than its own changed too, and the energies include that.", "In 2 PC₄H₁₀O₃* → P₂C₈H₁₈O₅* + H₂O* nothing was followed to the gas. Its products lie where the path ended, which may be far above their lowest places. So the molecule may decompose nearly as fast as it crosses that top."]}}}, "SiO₂": {"form": "a layer of PC₄H₁₀O₃ from BuPO₃H₂, held by O–Si bonds, in place of some of the face's OH (BuPO₃H₂ + OH* → PC₄H₁₀O₃* + H₂O)", "molecules_in_the_cell": 5, "molecules_per_nm2": 3.4, "height_Å": 6.0, "bonds_to_the_face": {"O–Si": {"for_each_molecule": 1.0, "mean_Å": 1.62}}, "hydrogen_bonds": {"the face's O–H to its O": {"for_each_molecule": 0.2, "mean_Å": 1.59}, "its O–H to the face's O": {"for_each_molecule": 0.2, "mean_Å": 1.89}}, "share_of_the_face_hidden_from_above": 0.88, "widest_opening_from_above_Å": 2.2, "widest_opening_with_one_missing_Å": 2.9, "face's_protons_left_in_the_cell": {"O–H": 1}, "energy_of_adding_the_first_eV": {"r²SCAN+rVV10": -1.03, "rev-vdW-DF2": -1.0, "optB88-vdW": -1.17, "HSE06-D3(BJ)": -1.16, "ωB97M-V": -1.01, "spread": "0.17 eV (17%)"}, "loss_by_heat": {"equation": "C₄H₁₀O₃P* + H* → BuPO₃H₂", "doubts": ["Some of these results are doubtful; see the notes after them."], "note": "In r²SCAN+rVV10 its top is crossed far faster than this, and the rate is set by the escape of what leaves.", "reaction_energy_with_the_by_product_in_the_gas_eV": {"r²SCAN+rVV10": 3.76, "rev-vdW-DF2": 3.46, "optB88-vdW": 3.73, "HSE06-D3(BJ)": 3.72, "ωB97M-V": 3.72, "spread": "0.30 eV (8%)"}, "vibrations": "calculated", "notes_on_the_results": {"doubts": ["The layer is crowded, in that its weakest molecule gains 0.4 eV less than a lone one in r²SCAN+rVV10. Any one molecule's loss can relieve that, so a fast loss may only thin the layer.", "At the end of the path of C₄H₁₀O₃P* + H* → BuPO₃H₂, what should leave has given a proton away, and is still bonded to the face's Si. So that state isn't the equation's products, and no energy is given for those on the surface."]}}, "loss_by_H₂": {"equation": "C₄H₁₀O₃P* + H₂ → BuPO₃H₂ + H*", "doubts": ["Some of these results are doubtful; see the notes after them."], "vibrations": "calculated", "notes_on_the_results": {"doubts": ["The layer is crowded, in that its weakest molecule gains 0.4 eV less than a lone one in r²SCAN+rVV10. Any one molecule's loss can relieve that, so a fast loss may only thin the layer."]}}}}, "precursor_on_a_full_layer": {"Ru(0001)": {"cell": "1.57 nm², with 262 atoms in the slab and its layer, 2×2 k-points and a cutoff of 540 eV", "whole_molecule": {"shortest_distances_Å": {"its C to an inhibitor's H": 2.65}, "height_of_its_Ru_above_the_undisturbed_layer's_highest_heavy_atom_Å": 3.0, "bader_charge_of_the_bound_molecule_e": 0.0, "binding_energy_eV": {"r²SCAN+rVV10": -0.6, "rev-vdW-DF2": -0.54, "optB88-vdW": -0.79, "spread": "0.25 eV (42%)"}, "vibrations": "estimated", "desorption": {"log10_rate_constant_per_second": {"r²SCAN+rVV10": ["at once", "at once", "at once"], "rev-vdW-DF2": ["at once", "at once", "at once"], "optB88-vdW": [10.8, 12.4, "at once"]}}}, "notes_on_the_results": {"doubts": ["The search met a form of the layer that lies 0.36 eV below the one that it was given, and its energies count from that."]}}, "SiO₂": {"not_searched": ["The clean face's reaction O–H* + Ru(EtCp)(dmpd) → O–Ru(dmpd)* + EtCpH wasn't searched here."], "whole_molecule": {"shortest_distances_Å": {"its H to an inhibitor's O": 2.44}, "height_of_its_Ru_above_the_undisturbed_layer's_highest_heavy_atom_Å": 0.0, "bader_charge_of_the_bound_molecule_e": 0.02, "binding_energy_eV": {"r²SCAN+rVV10": -0.88, "rev-vdW-DF2": -0.83, "optB88-vdW": -1.18, "HSE06-D3(BJ)": -0.86, "ωB97M-V": -0.98, "spread": "0.35 eV (40%)"}, "vibrations": "estimated", "desorption": {"log10_prefactor_per_second_at_250_C": 18.9, "log10_rate_constant_per_second": {"r²SCAN+rVV10": [11.0, 12.5, "at once"], "rev-vdW-DF2": [11.7, "at once", "at once"], "optB88-vdW": [7.4, 9.6, 11.1], "HSE06-D3(BJ)": [11.3, 12.8, "at once"], "ωB97M-V": [9.8, 11.6, 12.8], "spread": [4.3, null, null]}}}}}, "precursor_on_a_layer_with_one_molecule_missing": {"Ru(0001)": {"cell": "1.57 nm², with 244 atoms in the slab and its layer, 2×2 k-points and a cutoff of 540 eV", "whole_molecule": {"shortest_distances_Å": {"its C to an inhibitor's H": 2.69}, "height_of_its_Ru_above_the_undisturbed_layer's_highest_heavy_atom_Å": 2.1, "bader_charge_of_the_bound_molecule_e": 0.01, "binding_energy_eV": {"r²SCAN+rVV10": -0.58, "rev-vdW-DF2": -0.5, "optB88-vdW": -0.76, "spread": "0.26 eV (45%)"}, "vibrations": "estimated", "desorption": {"log10_rate_constant_per_second": {"r²SCAN+rVV10": ["at once", "at once", "at once"], "rev-vdW-DF2": ["at once", "at once", "at once"], "optB88-vdW": [11.2, 12.7, "at once"]}}}, "fastest_reaction_by_r²SCAN+rVV10_at_250_C": {"equation": "Ru(EtCp)(dmpd) → C₁₄H₁₉Ru* + H*, by C–H scission", "doubts": ["Its way in between the inhibitors wasn't followed all the way from the gas, and may have a higher point.", "Some of these results are doubtful; see the notes after them."], "sort": "scission of one of its C–H bonds", "lengths_at_its_top_Å": {"C–H, parting": 1.75}, "reaction_energy_eV": {"r²SCAN+rVV10": 0.57, "rev-vdW-DF2": 0.69, "optB88-vdW": 0.34, "spread": "0.35 eV (61%)"}, "vibrations": "estimated", "log10_prefactor_per_second_at_250_C": 11.5, "notes_on_the_results": {"doubts": ["Its saddle wasn't followed down to the reactants and the products.", "Its product has a RuC₁₄H₁₉ with no bond to the face or the layer. Whether that would stay wasn't calculated.", "The search met a form of the layer that lies 0.59 eV below the one that it was given, and its energies count from that."]}}, "notes_on_the_results": {"doubts": ["The search met a form of the layer that lies 0.59 eV below the one that it was given, and its energies count from that."]}}, "SiO₂": {"not_searched": ["The clean face's reaction O–H* + Ru(EtCp)(dmpd) → O–Ru(dmpd)* + EtCpH wasn't searched here."], "whole_molecule": {"shortest_distances_Å": {"its H to an inhibitor's O": 2.34}, "height_of_its_Ru_above_the_undisturbed_layer's_highest_heavy_atom_Å": -0.5, "bader_charge_of_the_bound_molecule_e": 0.01, "binding_energy_eV": {"r²SCAN+rVV10": -0.91, "rev-vdW-DF2": -0.88, "optB88-vdW": -1.31, "HSE06-D3(BJ)": -0.99, "ωB97M-V": -1.07, "spread": "0.43 eV (47%)"}, "vibrations": "estimated", "desorption": {"log10_prefactor_per_second_at_250_C": 18.9, "log10_rate_constant_per_second": {"r²SCAN+rVV10": [9.4, 11.2, 12.4], "rev-vdW-DF2": [9.7, 11.5, 12.7], "optB88-vdW": [4.6, 7.3, 9.2], "HSE06-D3(BJ)": [8.4, 10.4, 11.8], "ωB97M-V": [7.5, 9.7, 11.2], "spread": [5.1, 4.2, 3.5]}}}, "other_reactions": [{"equation": "O–H* + Ru(EtCp)(dmpd) → O–Ru(EtCp)* + Hdmpd", "doubts": ["Some of these results are doubtful; see the notes after them."], "r²SCAN+rVV10": {"reaction_energy_with_the_by_product_in_the_gas_eV": 0.94}, "notes_on_the_results": {"doubts": ["Its saddle wasn't followed down to the reactants and the products."]}}]}}, "comparison": {"about": "These are calculated steps on ideal slabs, and no forecast of whether or where a film grows, even where the methods agree. A rule that we built on such steps called 22 of 50 published cases of selective deposition rightly (44%), where always saying “no selectivity” gets 25. What follows comes from the same states as the rates above. The precursor's uptake is how often an empty site gains it for at least a second. Where the bound molecule stays that long, every collision is assumed to count, less any that a calculated saddle before that state turns back. Otherwise it's the collisions times the chance of its likeliest reaction that leaves its central atom there. It has a range where a product can fall back or carry that atom off, or where the whole molecule, if it ignored its neighbours, would fill most sites but leaves within a second, as the further step that uses that state up takes a second or no time. Where r²SCAN+rVV10 has a by-product leave within that second, its calculated exit is the further step, and gives no range. By our own criterion the inhibitor stays where a lone molecule takes the layer's form within 100 s at 100 Pa, and then can't return to the gas within a second. A form that loses an H to a metal, or an acidic one to a bare metallic nitride's N or a metal's adsorbed O (whose hop to the metal is assumed), stays instead unless it's over 0.2 eV uphill in free energy, with that H adsorbed or gone as H₂ at 0.1 Pa, and always where we lack the H's energy. The layer is then taken to be complete, unless heat removes one of its molecules, or takes one over the top of a scission on a metal (other than a β hydrogen's), within a second, which may only thin it, and the precursor then has no rate. Nor has it where a form that wouldn't last crosses such a top, or loses one of two fragments other than H, sooner than it returns to the gas. Otherwise, where no form stays the surface is taken to be clean, though a few molecules may still break there, and where only another form does, whose layer wasn't calculated, the precursor has no rate. A layer is full by our own cut-off on what a further molecule gains, and a missing molecule's site is as it was before the inhibitor came. Further bonds, cross-links and reactions of a molecule's leftover ligands are left out, and only a few sorts of loss were searched. A form that has given off a by-product is assumed not to return, though on a hydroxylated oxide it might, by taking a neighbouring OH's proton.", "the_inhibitor's_fate": {"Ru(0001)": {"note": "These leave out a possible way of decomposing, which wasn't searched.", "rev-vdW-DF2": ["stays", "stays", "thins or decomposes"], "optB88-vdW": ["stays", "stays", "thins or decomposes"]}, "SiO₂": {"r²SCAN+rVV10": ["stays", "stays", "stays"], "rev-vdW-DF2": ["stays", "stays", "stays"], "optB88-vdW": ["stays", "stays", "stays"], "HSE06-D3(BJ)": ["stays", "stays", "stays"], "ωB97M-V": ["stays", "stays", "stays"]}}, "log10_of_the_precursor's_uptake_on_Ru(0001)_over_that_on_SiO₂": {"without the inhibitor": {"r²SCAN+rVV10": ["0.0 to 7.8", 7.1, 5.8], "rev-vdW-DF2": ["0.1 to 9.6", 8.1, 6.6], "optB88-vdW": ["0.0 to 4.3", 4.3, 3.4], "spread": [5.3, 3.8, 3.2]}}, "at_250_C": {"the inhibitor": "By r²SCAN+rVV10, on Ru(0001) the inhibitor stays, and on SiO₂ it stays. On Ru(0001) the layer may decompose far sooner than calculated, by a scission that wasn't searched. On Ru(0001) no rate is given for the layer's loss by H₂. The film's own surface is like Ru(0001), so in this model further doses of the inhibitor would fare on the film as they do there.", "without the inhibitor": "By r²SCAN+rVV10, on Ru(0001) the precursor binds by 3.2 eV and stays, and is assumed to be taken up at every collision, which is an upper limit, as any barrier on its way in is left out. On Ru(0001) its bound state already has a bond far longer than in the gas, and so is partly reacted. On SiO₂ the precursor is taken up by reacting (O–H* + Ru(EtCp)(dmpd) → O–Ru(EtCp)* + Hdmpd), at very roughly 10^-3 s⁻¹. On SiO₂ the top is approximate, so the rate is rough. Its calculated uptake is at least tenfold faster on Ru(0001) by all 3 methods."}}, "run_times": {"about": "Measured hours of all the calculations that this pair draws on, most of which other records share. A card is a GPU.", "programs": ["dft", "dft", "PET-MAD-S 1.6.0", "dft-python", "simple-dftd3 1.7"], "r²SCAN+rVV10": {"core_hours": 2918.13, "card_hours": 0.22}, "rev-vdW-DF2": {"core_hours": 295.03}, "optB88-vdW": {"core_hours": 301.96}, "HSE06-D3(BJ)": {"core_hours": 35.96, "card_hours": 0.25}, "ωB97M-V": {"core_hours": 219.72, "card_hours": 0.61}, "searches, and other runs": {"core_hours": 1567.91, "card_hours": 0.36}}}